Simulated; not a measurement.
{"formula": "La3Ta2N5Se2", "space_group": "I4/mmm", "property": "effective masses", "method": {"name": "r²SCAN without spin–orbit coupling or phonons, as the bare bands' conductivity masses, averaged over each edge's carriers at 300 K", "program": "The DFT code and BoltzTraP2 26.3.1", "known_error": "In our tests against HSE06 with spin–orbit coupling, r²SCAN's mean masses were 8% off for the electrons of 12 semiconductors and 13% off for the holes of nine, which were mostly too light."}, "notes": ["A carrier's mass is the harmonic mean over directions.", "The distance to the next band is the least at one k-point, among the states within 0.1 eV of the edge.", "Spin–orbit coupling on its heavy atoms can change the masses markedly.", "Spin–orbit coupling splits a degenerate valence top, and can make the holes' density-of-states mass lighter.", "Values are capped at 50 mₑ. A heavier mass is only rough, and the interpolation's noise can make it far too light.", "The remaining notes are on the crystal's structure and ground state.", "With spin–orbit coupling a gap in r²SCAN is usually too narrow, so it needn't be nearer the real one than the gap without."], "caution": "The crystal's structure or ground state is in some doubt; see the notes after the results.", "values": {"electron_mass_mₑ": 0.21, "electron_masses_by_direction_mₑ": {"in the ab plane": 0.14, "along c": "over 50"}, "electron_density_of_states_mass_mₑ": 0.6, "effective_density_of_conduction_states_at_300_K_per_cm3": 1.2e+19, "conduction_bottom_at": "Γ", "distance_to_the_next_conduction_band_eV": 0.19, "hole_mass_mₑ": 0.43, "hole_masses_by_direction_mₑ": {"in the ab plane": 0.31, "along c": 2.5}, "hole_density_of_states_mass_mₑ": 1.0, "effective_density_of_valence_states_at_300_K_per_cm3": 2.6e+19, "valence_top_at": "Γ", "distance_to_the_next_valence_band_eV": 0.0}, "structure": {"cell": {"a": 4.118, "c": 23.997}, "sites": [["La", "2a", 0, 0, 0], ["La", "4e", 0, 0, 0.1604], ["Ta", "4e", 0, 0, 0.4189], ["N", "2b", 0, 0, 0.5], ["N", "8g", 0, 0.5, 0.0886], ["Se", "4e", 0, 0, 0.2983]], "relaxed_in": "r²SCAN", "starting_structure": "a calculated one from the Alexandria database"}, "ground_state": {"method": "r²SCAN", "program": "dft", "energy_above_hull_meV_per_atom": 0, "magnetic_order": "none"}, "notes_on_the_results": {"notes": ["Electrons, whose edge lies at Γ: 0.14 mₑ in the ab plane and 16000 along c, with a harmonic mean of 0.21. Their density-of-states mass, with all bands and valleys, is 0.60 mₑ. At the edge's own wavevector, the next band lies 0.24 eV higher. Among the states within 0.1 eV of the edge, that vertical distance falls to about 0.19 eV.", "Two bands meet at the valence top.", "The remaining notes are on the crystal's structure and ground state.", "In r²SCAN, a gap as narrow as this crystal's is often half the real one, or less."]}, "run_times": {"this_property": ["r²SCAN single point with band energies, 2 runs (12 atoms, 128 k-points): 10 s (bands at 2 k-points) and 13 s (bands at 35 k-points) on 4 vCPUs (AMD EPYC).", "r²SCAN single point with band energies, 5 runs (12 atoms, 128 k-points): from 9 s (bands at 126 k-points) to 22 s (bands at 320 k-points) on 16 vCPUs (AMD EPYC), summing to 78 s.", "BoltzTraP2, band interpolation and Boltzmann transport (12 atoms, 7 bands, 436 irreducible k-points): 11 s on 4 vCPUs (Intel Xeon).", "Together these used 23 vCPU-minutes."]}}